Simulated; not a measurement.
{"formula": "Rb2Li2PaS4", "space_group": "C2/m", "property": "magnetic ordering temperature, exchange couplings and magnons", "method": {"name": "r²SCAN linear response, with a classical Monte Carlo", "program": "The DFT code and UppASD 6.0.2", "known_error": "Our tests had too few crystals with such spins to give its error."}, "notes": ["The spins are turned slightly, with all the electrons free to relax, and the energy is mapped on E = −Σ J e·e over pairs of unit vectors, so a positive J favours parallel spins.", "The response is on a k-mesh of 64 points, with 192 empty bands and a smearing of 0.05 eV.", "The Curie–Weiss temperature is much rougher than an ordering temperature, and can have the wrong sign where couplings compete.", "With the same couplings, quantum spins S would have mean-field and Curie–Weiss temperatures (S + 1)/S times as large as these classical ones.", "The remaining notes are on the crystal's structure and ground state.", "Few compounds of Pa have been made, so a missing competing phase is likelier than usual.", "A partly filled 5f shell has several states in r²SCAN, and a calculation can end in one that is up to 0.1 eV per atom above the lowest, with another gap and another ranking of the magnetic orders.", "r²SCAN puts the filled 5f levels of protactinium too high and the empty ones too low, so the real gap may be much wider than r²SCAN's.", "With spin–orbit coupling a gap in r²SCAN+rVV10 is usually too narrow, so it needn't be nearer the real one than the gap without.", "r²SCAN+rVV10 can choose the wrong magnetic order, or give one to a crystal that really has none."], "caution": "Some of these results are doubtful; see the notes after them.", "structure": {"cell": {"a": 14.936, "b": 4.134, "c": 7.629, "beta": 109.72}, "sites": [["Rb", "4i", 0.139, 0, 0.5636], ["Li", "4i", 0.3176, 0, 0.0123], ["Pa", "2a", 0, 0, 0], ["S", "4i", 0.1937, 0, 0.1592], ["S", "4i", 0.4819, 0, 0.2278]], "relaxed_in": "r²SCAN+rVV10", "starting_structure": "a calculated one from the Alexandria database"}, "values": {"neel_temperature_K": null}, "ground_state": {"method": "r²SCAN+rVV10", "program": "dft", "energy_above_hull_meV_per_atom": 0, "magnetic_order": "antiferromagnetic"}, "notes_on_the_results": {"notes": ["Because of the f moments of Pa, none of the figures below is given as a value.", "In this calculation it is an insulator. Its spins are Pa 1.00 μB, with what they induce around them. Spin–orbit coupling is left out, and the functional describes the f moments of Pa badly, so what follows may be far from the truth.", "The chief couplings in meV, each with the first atom's number of such neighbours and how their spins lie: Pa–Pa −0.58 (2 at 4.13 Å, opposed), −0.04 (2 at 7.63 Å, opposed), +0.01 (4 at 7.75 Å, half opposed), −0.06 (2 at 8.27 Å, parallel).", "All of one atom's couplings add up to: Pa +1.14 meV. In such a sum each counts as positive where it favours this order. The model fades them out between 7 and 14 Å, and each sum is of the faded ones, though the chief couplings are given whole. In the model, parallel spins lie 1.2 meV per spin above this order, with the structure held.", "In the model this order is stable against every small turn, so no spiral, canting or other order lies lower.", "In a classical Monte Carlo (UppASD) it orders at 0.96 K, against 4.4 K in mean field. In one direction its order has next to no stiffness, since its layers or chains are hardly coupled or since couplings cancel, and a lone layer or chain of such spins never quite orders. So the Monte Carlo's figure is only an estimate: the temperature at which the order spreads across the finite sample that was simulated, or across one of its layers. Whether and where the real crystal orders would depend on its anisotropy and on quantum fluctuations, which are left out. The Curie–Weiss temperature is −4.9 K for these classical spins.", "Magnons, by UppASD's linear spin-wave theory without anisotropy: their band is 2.1 meV wide, and long waves travel at 1.2 km/s in the fastest direction. The long waves' speed in the slowest direction couldn't be settled.", "In our tests this response put near neighbours' couplings up to about 4 meV too far in favour of the order that it started from. With couplings as weak as these, that can decide whether the order is stable, and raise its temperature and its magnons' energies and speeds.", "The remaining notes are on the crystal's structure and ground state.", "The ground state's moments on protactinium are the spins alone, without the orbital moments that spin–orbit coupling brings. The real moments on protactinium, and their order, may be quite different, or they may vanish."]}, "run_times": {"this_property": ["r²SCAN single point (18 atoms, 36 k-points, spin-polarised, light settings): 13 s on 16 vCPUs (Intel Xeon).", "r²SCAN single point with exchange couplings (18 atoms, 64 k-points, spin-polarised): 7.2 min on 32 vCPUs (Intel Xeon).", "UppASD, classical Heisenberg Monte Carlo temperature scan with the model's ground state and spin waves (2 spins and 48 couplings per cell, supercells of some thousands of spins): 53 s on 16 vCPUs (AMD EPYC).", "Together these used 4.1 vCPU-hours."]}}